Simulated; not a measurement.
{"formula": "MnAl2I2Br6", "space_group": "C2/m", "property": "orbital make-up of the electronic states", "method": {"name": "r²SCAN+U+rVV10 (U = 1.7 eV on Mn), with Löwdin's projections of the states", "program": "our DFT code", "known_error": "In our tests on eleven compounds of Cr to Ni, VASP's U, which acts on other orbitals than our DFT code's, gave the d states 1 to 9 points more of the valence edge, in one made the lowest empty state another band's, and moved the d states' centre up by up to 0.4 eV and the anion's p down by up to 0.6 in the five where those were compared, while another choice of orbitals often changes a share by 10 to 60% of itself."}, "notes": ["Our DFT code projects the states on free atoms' orbitals, made orthogonal by Löwdin's method, and our own script averages over energy, so counts and shares are approximate.", "A shell's centre is the mean energy of the middle 80% of its filled states, over all its element's atoms, and its marks are the means around their 10% and 90% points. Its count includes its share of the bonds, so a formally empty shell has one too.", "Energies are from the valence-band top, and states are counted down to −12 eV, or −17 for Al 3p, I 5p and Br 4p. A shell may have gaps between its marks, so its centre is a mean and needn't be a level. Weight in a distant band can pull a mark far out, and the centre too.", "The U lowers the filled states of the shell that it acts on and raises the empty ones, so these figures depend on its size.", "The shares of the highest filled and the lowest empty state are means over any states that are degenerate with them. Those within 0.3 eV can differ, since a flatter band nearby can outweigh that state.", "The rest of the states lies in shells that aren't named, such as most elements' outer s, or in no orbital, as between the atoms. Most metals' empty p shells aren't projected on, so their neighbours' counts and shares take in part of that weight.", "These states are calculated without spin–orbit coupling, which would split Br 4p and I 5p.", "The remaining notes are on the crystal's structure and ground state.", "In our tests on five chlorides and bromides, the gap in r²SCAN with a U was up to 1.5 eV too narrow.", "With spin–orbit coupling a gap in r²SCAN+U+rVV10 is usually too narrow, so it needn't be nearer the real one than the gap without.", "r²SCAN+U+rVV10 can choose the wrong magnetic order, or give one to a crystal that really has none."], "caution": "The crystal's structure or ground state is in some doubt; see the notes after the results.", "values": {"filled_shells": {"Mn 3d": {"electrons_per_atom": 5.2, "centre_eV": -3.58, "lower_mark_eV": -4.4, "upper_mark_eV": -1.5}, "Al 3p": {"electrons_per_atom": 1.6, "centre_eV": null, "lower_mark_eV": null, "upper_mark_eV": -1.6}, "I 5p": {"electrons_per_atom": 5.3, "centre_eV": -0.76, "lower_mark_eV": -2.7, "upper_mark_eV": -0.1}, "Br 4p": {"electrons_per_atom": 5.4, "centre_eV": -2.35, "lower_mark_eV": -4.4, "upper_mark_eV": -1.0}}, "shares_within_0.3_eV_of_the_valence_band_top_percent": {"I 5p": 80, "Br 4p": 16, "Al 3p": 1, "Mn 3d": 1, "the rest": 1}, "shares_within_0.3_eV_of_the_conduction_band_bottom_percent": {"Mn 3d": 86, "Br 4p": 3, "Al 3p": 1, "I 5p": 1, "the rest": 9}, "shares_of_the_highest_filled_state_percent": {"I 5p": 74, "Br 4p": 22, "Mn 3d": 3, "Al 3p": 1}, "shares_of_the_lowest_empty_state_percent": {"Mn 3d": 77, "Br 4p": 3, "I 5p": 2, "Al 3p": 1, "the rest": 17}}, "structure": {"cell": {"a": 12.808, "b": 9.107, "c": 6.289, "beta": 93.19}, "sites": [["Mn", "2a", 0, 0, 0], ["Al", "4i", 0.1889, 0, 0.63], ["I", "4i", 0.3767, 0, 0.7505], ["Br", "4i", 0.1801, 0, 0.2591], ["Br", "8j", 0.0949, 0.1986, 0.7595]], "relaxed_in": "r²SCAN+U+rVV10 (U = 1.7 eV on Mn)", "starting_structure": "a calculated one from the Open Quantum Materials Database"}, "ground_state": {"method": "r²SCAN+U+rVV10", "program": "our DFT code", "energy_above_hull_meV_per_atom": 9, "magnetic_order": "antiferromagnetic", "kind_of_order_is_decided_in_this_method": false}, "notes_on_the_results": {"notes": ["Part of Al 3p lies far down, among the s bands, which pull its lower mark down to −14.6 eV, and can pull its centre too, which comes out at −6.48 eV, so neither is given as a value.", "The remaining notes are on the crystal's structure and ground state.", "The magnetic order is undecided, since the lowest states are too close to rank with confidence.", "The gap depends on the order: in r²SCAN+U+rVV10 and on the same k-points, another state, with a net moment of 5.0 μB per formula unit, has a gap that is 0.16 eV narrower."]}, "run_times": {"this_property": ["Our DFT code, r²SCAN+U+rVV10 single point with density of states (22 atoms, 4×4×4 k-mesh, 8×8×8 k-mesh for the density of states, spin-polarised): 3.4 min on 16 vCPUs (AMD EPYC)."]}}